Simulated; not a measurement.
{"formula": "Y3GaS6", "space_group": "Cmc2_1", "property": "point defect", "of": {"defect": "Si on Ga's site"}, "method": {"name": "HSE06 supercell at one k-point, with the atoms held where r²SCAN left them after a search in PBEsol, and corrected for its size", "program": "VASP 6.6.1, with our DFT code for the band gap and the permittivities, and pydefect 0.10.1 for the correction", "known_error": "Twenty donors' levels were 0.13 eV from measured ones on average, but the eight deeper than 0.1 eV were 0.3 off and the worst 1.2."}, "notes": ["Charges from +1 to −1 were calculated, in a supercell of 60 atoms whose images lie 10.7 Å apart. There, at one mean-value k-point, away from Γ, VASP relaxed twelve defect structures with PBEsol, and then, with r²SCAN, the best at each charge that the defect held. A relaxation stops, often at its first step in the second functional, once it is predicted to gain under 4 meV more in the first or 8 meV in the second, and that gain is counted. One that runs out of steps may have up to 50 meV left. The size correction (after Kumagai and Oba) uses a static permittivity of 12.3 to 13.3 by axis.", "Only the nearest neighbours are listed, so longer bonds may be left out.", "The remaining notes are on the crystal's structure and ground state.", "The gap in r²SCAN is typically 20 to 30% too narrow, by our tests."], "caution": "Some of these results are doubtful; see the notes after them.", "values": {"host_band_gap_eV": 3.1, "stable_charges": [1, -1], "transition_levels": [{"charges": "+1/-1", "above_valence_band_eV": 2.74, "below_conduction_band_eV": 0.35}]}, "structure": {"cell": {"a": 10.694, "b": 13.287, "c": 6.451}, "sites": [["Y", "4a", 0, 0.0984, 0], ["Y", "8b", 0.185, 0.4002, 0.0875], ["Ga", "4a", 0, 0.2996, 0.6251], ["S", "4a", 0, 0.2832, 0.2758], ["S", "4a", 0, 0.459, 0.7691], ["S", "8b", 0.1626, 0.03, 0.2928], ["S", "8b", 0.1647, 0.2331, 0.8025]], "relaxed_in": "r²SCAN", "starting_structure": "a calculated one from the Materials Project"}, "ground_state": {"method": "r²SCAN", "program": "our DFT code", "energy_above_hull_meV_per_atom": 0, "magnetic_order": "none"}, "notes_on_the_results": {"notes": ["VASP then ran HSE06 on four of the defect's structures and on the perfect cell, with the atoms held. Those are the states that were stable in r²SCAN or might become so, and the hybrid hasn't tested any other charge. The valence-band top is the perfect cell's highest level, moved by r²SCAN's step from its k-point to the true top, and the gap of 3.1 eV is HSE06's by our DFT code.", "As the Fermi level rises through the gap, the defect's charge goes from +1 to −1. (+1/−1) lies 2.74 eV above the valence-band top and 0.35 eV below the conduction-band bottom. It takes more than one electron at once (negative U), and there the charge 0 lies 0.29 eV higher by a hydrogen-like estimate.", "Counting from the valence-band top, the study from r²SCAN's energies, in the same gap, has (+1/−1) at 2.71 eV.", "At a charge of +1, it has 4 S at 2.10 to 2.16 Å, where Ga had 4 S at 2.26 to 2.31 Å. At a charge of −1, it has 3 S at 2.22 Å, where Ga had 4 S at 2.26 to 2.31 Å (of which 1 S is now 3.97 Å away), and lies 1.4 Å off the site.", "HSE06 often makes so wide a gap too narrow, by a few tenths of an eV or, in the widest, by over 2 eV, so levels may lie further from one edge or both than is given, and one just inside the true gap may be missed."]}, "run_times": {"this_property": ["Our DFT code, r²SCAN single point (20 atoms, 24 k-points): 18 s on 4 vCPUs (AMD EPYC).", "Our DFT code, HSE06 single point with band energies (20 atoms, 36 k-points, bands at 3 k-points): 2.4 min on 32 vCPUs (AMD EPYC).", "Our DFT code, r²SCAN single point with band energies (20 atoms, 54 k-points, bands at 4 k-points): 39 s on 4 vCPUs (AMD EPYC).", "Our DFT code, r²SCAN DFPT Γ-point phonons, permittivity and Born charges with their ground state (20 atoms, 48 k-points, further k-points of its own for the field's response): 91 s on 16 vCPUs (AMD EPYC).", "pydefect, finite-size charge corrections, 16 runs: 2 to 4 s each on 4 vCPUs (AMD EPYC), summing to 38 s.", "Its runs, timed or not, include those on the perfect crystal, and the semilocal search for the defect's structures."]}}